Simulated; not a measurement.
{"material": "amorphous Sn₆₃Ga₂₇Zn₁₀ oxide", "nominal_atomic_percent": {"Ga": 9.76, "O": 63.83, "Sn": 22.78, "Zn": 3.62}, "how_its_cells_were_made": "The learned potential PET-MAD-S 1.6 cooled 6 melts of about 101 atoms (starting temperature 3100 to 3500 K) at 67 to 78 K/ps, with its pressure corrected to DFT's, to 45% of their starting temperature, and then to 300 K in a few ps. VASP, in r²SCAN+rVV10 without spin, then relaxed each glass's atoms and volume at 0 K. Springs kept the hot anions from pairing. So fast a quench leaves more disorder than a real glass has, and the composition may really crystallise or unmix.", "cell": "Number 6 of 6. One cell's values scatter about the glass's.", "atoms_in_the_cell": {"Ga": 10, "O": 65, "Sn": 23, "Zn": 4}, "structure": {"method": "A learned potential's quench, last relaxed in r²SCAN+rVV10 by our DFT code.", "cubic_cell_side_angstrom": 10.79, "positions_angstrom": {"Ga": [[8.9, 4.51, 7.32], [9.26, 7.49, 4.64], [8.44, 4.36, 4.29], [8.29, 10.28, 0.15], [7.28, 8.86, 2.83], [3.46, 1.7, 7.99], [4.91, 9.12, 1.27], [5.25, 3.93, 8.89], [6.45, 6.04, 5.75], [0.58, 1.28, 9.92]], "O": [[5.67, 4.37, 5.42], [4.49, 5.08, 2.77], [5.09, 7.17, 5.21], [6.22, 9.91, 0.16], [9.41, 7.38, 6.6], [7.39, 5.61, 7.29], [1.36, 9.48, 1.71], [5.07, 10.29, 5.94], [6.82, 8.34, 7.49], [2.67, 2.87, 6.65], [2.19, 2.29, 9.33], [8.81, 3.44, 8.85], [8.91, 2.66, 1.32], [2.73, 0.29, 3.95], [1.25, 1.65, 0.87], [1.55, 8.75, 6.64], [9.8, 1.16, 3.5], [9.07, 5.12, 0.7], [7.38, 0.81, 4.61], [8.37, 3.37, 5.94], [0.27, 6.97, 0.25], [8.09, 10.36, 1.99], [4.32, 7.43, 1.82], [1.39, 10.44, 9.45], [9.56, 0.81, 10.36], [2.59, 7.85, 10.43], [10.09, 4.47, 3.57], [1.55, 3.09, 4.02], [6.09, 1.55, 1.89], [6.35, 4.26, 1.39], [5.28, 7.21, 10.07], [7.23, 3.21, 3.59], [9.36, 10.15, 6.91], [7.84, 10.2, 9.05], [2.83, 8.4, 4.24], [1.89, 6.29, 8.22], [8.42, 7.19, 9.58], [4.93, 2.02, 4.51], [4.15, 8.61, 7.78], [9.83, 7.43, 2.7], [1.2, 4.34, 0.8], [10.62, 1.41, 8.17], [2.64, 0.29, 6.88], [4.69, 0.43, 8.89], [8.04, 8.93, 4.48], [10.73, 8.53, 8.56], [4.47, 5.37, 8.0], [9.61, 9.0, 0.31], [3.84, 10.63, 0.87], [10.65, 4.93, 6.69], [7.13, 1.07, 7.22], [5.54, 9.46, 2.99], [6.52, 4.86, 9.79], [10.59, 9.14, 4.57], [4.58, 2.79, 10.28], [3.5, 2.41, 1.98], [1.93, 6.5, 2.68], [2.72, 5.49, 5.2], [3.6, 5.16, 0.06], [7.16, 7.39, 1.6], [7.1, 1.89, 10.05], [0.34, 0.71, 5.71], [5.1, 2.74, 7.51], [7.92, 6.1, 4.55], [0.41, 6.74, 4.88]], "Sn": [[5.46, 5.98, 0.93], [8.73, 8.54, 8.1], [0.76, 8.86, 10.48], [5.41, 0.98, 10.78], [3.64, 7.01, 8.85], [0.9, 8.19, 3.28], [6.48, 2.48, 5.82], [7.84, 3.7, 10.77], [3.4, 9.21, 6.01], [9.32, 10.65, 4.91], [0.55, 6.99, 7.0], [0.86, 4.74, 4.83], [5.25, 3.21, 2.85], [2.37, 0.51, 2.04], [9.06, 7.08, 0.78], [8.61, 1.36, 8.61], [0.62, 10.42, 7.42], [2.02, 1.64, 5.25], [3.76, 6.62, 3.82], [2.01, 6.18, 0.73], [8.04, 1.49, 2.68], [5.94, 10.1, 7.78], [2.73, 3.16, 0.28]], "Zn": [[3.88, 4.39, 6.33], [5.48, 0.16, 4.13], [10.35, 3.9, 1.73], [6.72, 6.62, 8.82]]}}, "density": {"method": "The volume that VASP's r²SCAN+rVV10 gave after the learned potential's quench.", "known_error": "It was 4% from the measured density (root mean square) in 45 oxide glasses and dense films.", "g_per_cm3": 6.25}, "thermal_conductivity": {"method": "Calculated by the harmonic theory of Allen and Feldman, in r²SCAN+rVV10 without spin, by our plane-wave PAW DFT code. That relaxed the cell's atoms again at its volume, to 0.003 eV/Å, and found its force constants by perturbation theory, at 500 eV and Γ. They were interpolated to 4×4×4 wavevectors, with the long-ranged forces of the Born charges. A mode's diffusivity sums its couplings to the others by the heat flux, and we gave that sum's delta function a Gaussian's standard deviation of 1.1 meV, which is four spacings of the lower half of the modes. The modes have Bose–Einstein statistics, and the structure is frozen at every temperature. Anharmonicity, the long free paths of sound waves, any electrons' heat and a film's interfaces are left out.", "known_error": "It usually reads low, and it failed its check on films. For about 55 bulk oxide glasses at room temperature, it gave a median 0.8 of the measured value, and 0.65 to 1.1 for eight in ten. About a quarter of those were measured as diffusivities, which we multiplied by our own heat capacities. For 19 oxide and nitride films the median was 0.8 too, but that range was 0.5 to 1.6, and it predicted the changes between one laboratory's films no better than assuming none. In–Zn and In–Ga–Zn oxides read 0.45 to 0.75, and no oxide of Hf or Zr could be checked. Other temperatures are nearly unchecked, and the cold values can be much lower still, as Si₃N₄'s was at 100 K.", "at_300_k_w_per_m_k": 0.807, "along_x_y_and_z_at_300_k_w_per_m_k": [0.8, 0.824, 0.798], "by_temperature_w_per_m_k": {"100 K": 0.43, "150 K": 0.578, "200 K": 0.682, "250 K": 0.755, "300 K": 0.807, "400 K": 0.872, "500 K": 0.908, "600 K": 0.929}}, "dielectric_response": {"method": "Perturbation theory in r²SCAN+rVV10 by our DFT code, on a shifted 2×2×2 mesh, with the ions' part from the harmonic modes at Γ. One soft mode can dominate that part in a cell.", "known_error": "These weren't themselves checked against measurements. In 356 oxide cells both constants were a median 2% above those of a method in VASP, whose static constant erred by about 25% against measured oxides. That one was 1.6 to 1.8 times too high for five of nine films with much La or Zr, and only 0.4 to 0.6 of the four highest measured constants, those of Nb₂O₅, SrTa₂O₆, LaLuO₃ and a bismuth borate.", "electronic_dielectric_constant": 4.16, "static_dielectric_constant": 12.9, "mean_born_charges_e": {"Ga": 3.01, "O": -2.05, "Sn": 4.08, "Zn": 2.25}}, "run_times": ["r²SCAN+rVV10 relaxation, perturbation theory with a field and Allen–Feldman sums in our DFT code (102 atoms): 560 s on 16 vCPUs (AMD EPYC)."]}